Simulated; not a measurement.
{"formula": "Ag3VSe3S", "space_group": "R3m", "property": "Seebeck coefficient against doping and temperature", "of": {"carriers": "electrons"}, "method": {"name": "Boltzmann equation at a constant relaxation time, on r²SCAN's bands with spin–orbit coupling and without rVV10", "program": "The DFT code and BoltzTraP2 26.3.1", "known_error": "In our tests on 18 doped crystals with gaps under 1 eV in r²SCAN, it missed 76 measured coefficients by 24 μV/K in the median, and nine in ten by under 100."}, "notes": ["BoltzTraP2 interpolated the bands from 146 k-points that symmetry leaves distinct, and misses further points near the edges by about 1 meV.", "Each mass is that of one parabolic band with as many electrons and the same conductivity or Seebeck coefficient. Those are of the electrons alone, and count the undoped crystal's own among them.", "The values without an axis are for grains of all orientations side by side.", "While one sign of carrier conducts, the coefficient depends on how the relaxation time changes with energy, and not on its length. The second set of values has scattering in proportion to the density of states, which in doped crystals missed measurements by more, nearly always falling short, and sometimes had the wrong sign.", "Doping only moves the Fermi level in the static crystal's bands, which is crude at 10²¹ per cm³. Phonon drag and polarons are left out, and whether the crystal can be so doped or so heated isn't calculated.", "The remaining notes are on the crystal's structure and ground state.", "r²SCAN+rVV10 puts Cu's and Ag's filled d levels too high, so such a compound's gap is typically 0.6 to 1.1 eV too narrow, and can close."], "caution": "Some of these results are doubtful; see the notes after them.", "values": {"net_doping_per_cm3": [1e+18, 1e+19, 1e+20, 1e+21], "seebeck_coefficient_microvolt_per_K": {"300 K": [-821, -623, -425, -228], "600 K": [-172, -644, -459, -258], "900 K": [387, 206, -417, -265]}, "seebeck_coefficient_with_scattering_by_density_of_states_microvolt_per_K": {"300 K": [-790, -592, -397, -225], "600 K": [609, -464, -481, -286], "900 K": [431, 444, -155, -291]}, "seebeck_coefficient_by_axis_microvolt_per_K": {"a": {"300 K": [-820, -622, -424, -228], "600 K": [-173, -644, -459, -259], "900 K": [384, 202, -419, -266]}, "c": {"300 K": [-823, -625, -426, -229], "600 K": [-171, -643, -458, -257], "900 K": [391, 213, -415, -264]}}, "conductivity_over_relaxation_time_1e18_per_ohm_m_s": {"300 K": [0.0051, 0.051, 0.51, 5.0], "600 K": [0.0083, 0.046, 0.45, 4.5], "900 K": [0.24, 0.18, 0.42, 4.0]}, "conductivity_over_relaxation_time_by_axis_1e18_per_ohm_m_s": {"a": {"300 K": [0.005, 0.05, 0.5, 4.9], "600 K": [0.0082, 0.045, 0.44, 4.4], "900 K": [0.24, 0.17, 0.41, 3.9]}, "c": {"300 K": [0.0053, 0.053, 0.53, 5.3], "600 K": [0.0087, 0.048, 0.47, 4.7], "900 K": [0.26, 0.19, 0.44, 4.1]}}, "undoped_seebeck_coefficient_microvolt_per_K": {"600 K": 538, "900 K": 400}, "undoped_seebeck_coefficient_with_scattering_by_density_of_states_microvolt_per_K": {"600 K": 611, "900 K": 428}, "undoped_seebeck_coefficient_by_axis_microvolt_per_K": {"a": {"600 K": 536, "900 K": 397}, "c": {"600 K": 541, "900 K": 404}}, "undoped_conductivity_over_relaxation_time_1e18_per_ohm_m_s": {"600 K": 0.012, "900 K": 0.26}, "undoped_conductivity_over_relaxation_time_by_axis_1e18_per_ohm_m_s": {"a": {"600 K": 0.012, "900 K": 0.25}, "c": {"600 K": 0.013, "900 K": 0.27}}, "undoped_carriers_of_each_sign_per_cm3": {"600 K": 3.4e+17, "900 K": 7.5e+18}, "fermi_level_above_the_conduction_band_bottom_eV": {"300 K": [-0.18, -0.12, -0.06, 0.01], "600 K": [-0.41, -0.29, -0.17, -0.05], "900 K": [-0.49, -0.45, -0.29, -0.11]}, "conductivity_mass_in_electron_masses": {"300 K": [5.5, 5.5, 5.5, 5.6], "600 K": [6.2, 6.2, 6.2, 6.3], "900 K": [7.0, 7.0, 7.0, 7.1]}, "seebeck_mass_in_electron_masses": {"300 K": [13, 13, 13, 12], "600 K": [8.3, 8.3, 8.2, 7.8], "900 K": [5.9, 5.9, 5.9, 5.5]}, "highest_power_factor_over_relaxation_time_1e10_W_per_m_K2_s": {"300 K": 26, "600 K": 30, "900 K": 28}, "doping_at_that_power_factor_per_cm3": {"300 K": 1e+21, "600 K": 1e+21, "900 K": 1e+21}, "seebeck_coefficient_at_that_power_factor_microvolt_per_K": {"300 K": -228, "600 K": -258, "900 K": -265}, "gap_of_these_bands_eV": 0.75}, "structure": {"cell": {"a": 8.378, "c": 10.852}, "sites": [["Ag", "9b", 0.1674, 0.8326, 0], ["V", "3a", 0, 0, 0.1655], ["Se", "9b", 0.1562, 0.8438, 0.2374], ["S", "3a", 0, 0, 0.9614]], "relaxed_in": "r²SCAN+rVV10", "starting_structure": "a calculated one from the Open Quantum Materials Database"}, "ground_state": {"method": "r²SCAN+rVV10", "program": "dft", "energy_above_hull_meV_per_atom": 92, "magnetic_order": "none"}, "notes_on_the_results": {"notes": ["The undoped crystal's own electrons and holes change the coefficient by 10 μV/K or more up to 10¹⁹ per cm³ at 600 K and up to 10²⁰ at 900 K, and the second set's often at heavier doping and lower temperature too. Those values, of which some even have their sign reversed, hang on the gap, and on giving electrons and holes the same relaxation time. r²SCAN usually makes a gap too narrow. HSE06 gives these bands a gap of 1.53 eV.", "The electrons are so heavy that they may hop rather than move in bands, which the calculation assumes.", "The bands have a gap of 0.75 eV, against a gap of 0.77 eV without spin–orbit coupling.", "Within 0.3 eV of their bottom, the conduction bands have minima at Γ (one valley, shared by 2 bands) and at the zone-boundary point k = (0.5, 0, 0.5) (3 valleys, 0.02 eV higher). Here k is in the reciprocal axes of the conventional cell. Valleys with a barrier of under 15 meV between them count as one.", "The undoped values hang on the gap, and the coefficient above all on the assumption that electrons and holes have the same relaxation time. At 300 K the gap is too wide for the sums to give them.", "The highest power factor is sought among the dopings of 10¹⁷ to 10²¹ per cm³ that give the coefficient the carriers' own sign, and leave the Fermi level within 0.5 eV of the gap. At 300, 600 and 900 K it is still rising at one of those limits."]}, "run_times": {"this_property": ["r²SCAN single point, 2 runs (8 atoms): 10 s (54 k-points) and 15 s (196 k-points) on 4 vCPUs (AMD EPYC).", "r²SCAN single point with band energies, 3 runs (8 atoms, 108 k-points): from 9 s (bands at 8 k-points) to 44 s (bands at 26 k-points) on 4 vCPUs, summing to 85 s.", "r²SCAN+SOC single point with band energies, 3 runs (8 atoms, 108 k-points): from 20 s (bands at 28 k-points) to 68 s (bands at 146 k-points) on 16 vCPUs (Intel Xeon), summing to 1.8 min.", "BoltzTraP2, band interpolation and Boltzmann transport (8 atoms, 16 bands, 146 irreducible k-points): 5 s on 4 vCPUs (AMD EPYC).", "BoltzTraP2, band interpolation and search for valleys (8 atoms, 16 bands, 146 irreducible k-points): 2 s on 4 vCPUs (AMD EPYC).", "Together these used 37 vCPU-minutes."]}}